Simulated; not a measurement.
{"formula": "Au3Sb2F18", "space_group": "P2_1/c", "property": "Bader charges", "method": {"name": "r²SCAN+rVV10, with Bader's analysis of the density", "program": "our DFT code", "known_error": "In our tests on over 100 crystals, our DFT code's and VASP's mean charges of an element differed by 0.01 e in the median, and by about 0.3 e at most, in perchlorates, where our DFT code's match a calculation with all the electrons."}, "notes": ["Sites are numbered by element in the order of the structure's list, and are given only where an element's atoms differ by 0.05 e or more.", "A Bader charge is not an oxidation state: in a salt it's usually smaller, and in an alloy it also counts how the atoms share the space.", "Our own script averages the atoms' charges, and gives any maximum of the density on a bond between two like atoms of a non-metal or metalloid to those atoms.", "The values leave out spin–orbit coupling.", "The remaining notes are on the crystal's structure and ground state.", "Without a U, the gap in r²SCAN+rVV10 of a compound with moments on an open d shell can be several times too narrow.", "With spin–orbit coupling a gap in r²SCAN+rVV10 is usually too narrow, so it needn't be nearer the real one than the gap without.", "r²SCAN+rVV10 can choose the wrong magnetic order, or give one to a crystal that really has none."], "caution": "The crystal's structure or ground state is in some doubt; see the notes after the results.", "structure": {"cell": {"a": 8.92, "b": 8.259, "c": 9.892, "beta": 118.49}, "sites": [["Au", "2a", 0, 0, 0], ["Au", "4e", 0.1706, 0.1696, 0.3672], ["Sb", "4e", 0.3638, 0.6247, 0.2259], ["F", "4e", 0.0948, 0.2107, 0.6836], ["F", "4e", 0.1393, 0.5241, 0.7435], ["F", "4e", 0.1674, 0.6296, 0.2518], ["F", "4e", 0.1972, 0.1324, 0.9859], ["F", "4e", 0.225, 0.03, 0.5497], ["F", "4e", 0.2588, 0.7151, 0.5737], ["F", "4e", 0.4356, 0.0609, 0.8481], ["F", "4e", 0.4588, 0.1026, 0.3233], ["F", "4e", 0.4819, 0.728, 0.8856]], "relaxed_in": "r²SCAN+rVV10", "starting_structure": "a measured one from the Crystallography Open Database"}, "values": {"mean_charges_e": {"Au": 1.51, "Sb": 3.4, "F": -0.63}, "charges_of_unlike_sites_e": {"Au1": 1.31, "Au2": 1.61, "F1": -0.5, "F2": -0.51, "F3": -0.7, "F4": -0.52, "F5": -0.66, "F6": -0.69, "F7": -0.68, "F8": -0.69, "F9": -0.7}, "mean_basin_volumes_Å3": {"Au": 17.0, "Sb": 8.3, "F": 14.0}}, "ground_state": {"method": "r²SCAN+rVV10", "program": "our DFT code", "energy_above_hull_meV_per_atom": 0, "magnetic_order": "antiferromagnetic"}, "notes_on_the_results": {"notes": ["The remaining notes are on the crystal's structure and ground state.", "The ground state's band edges weren't searched for again with spin–orbit coupling, so its gap with that may be too wide."]}, "run_times": {"this_property": ["Our DFT code, r²SCAN+rVV10 single point with Bader charges (46 atoms, 72 k-points, spin-polarised): 3.1 min on 16 vCPUs (AMD EPYC)."]}}